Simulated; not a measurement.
{"formula": "Mo3Zn3N", "space_group": "Fd-3m", "property": "optical response and colour of a metal", "method": {"name": "r²SCAN", "program": "dft", "known_error": "In our tests on 21 metals, its reflectance near 633 nm missed the measured one by 4 percentage points in the median, but by 19 to 28 in copper, TiN and AuAl₂, and in an earlier test by 38 in VN."}, "notes": ["The spectrum is that of independent particles, without local fields or spin–orbit coupling. The free electrons' damping isn't calculated, but taken as 0.1 eV. The transitions between bands are smeared by 0.1 eV, and their lifetimes, which would smooth peaks and dips, are left out.", "A reflectance is a flat surface's at normal incidence, and the colour is that of its mirror reflection in daylight. They and ε are means over polarisations. The film is free-standing and has that mean ε, and the sunlight is AM1.5G. The sphere is far smaller than the wavelength, and a value for a range is a mean over photon energy.", "The lowest plasmon is taken as the first energy at which ε₁ rises through zero with an ε₂ under 2, or under 5 if that zero is sharp. The strongest peak of energy loss can lie far higher. Over 8 eV ε₁ often grazes zero, so the plasmon can be many eV wide, and another zero could have counted. Its energy hasn't been tested against measurement."], "structure": {"origin_choice": 2, "cell": {"a": 11.255}, "sites": [["Mo", "48f", 0.4333, 0.125, 0.125], ["Zn", "16c", 0, 0, 0], ["Zn", "32e", 0.2093, 0.2093, 0.2093], ["N", "16d", 0.5, 0.5, 0.5]], "relaxed_in": "r²SCAN", "starting_structure": "a calculated one from the Alexandria database"}, "values": {"unscreened_plasma_energy_of_free_electrons_eV": 2.42, "lowest_plasmon_eV": 17.28, "interband_onset_eV": null, "reflectance_percent": {"450 nm": 55, "550 nm": 58, "633 nm": 55, "650 nm": 54}, "permittivity_at_633_nm": {"ε1": 15, "ε2": 29}, "interband_ε2": {"0.5 eV": 17, "0.75 eV": 24, "1 eV": 26, "1.25 eV": 32, "1.5 eV": 29, "2 eV": 31, "3 eV": 21, "5 eV": 9.5}, "colour_CIELAB": {"L*": 80, "a*": 0, "b*": 3, "C*": 3}, "sunlight_absorbed_by_an_opaque_piece_percent": 44, "daylight_through_a_10_nm_film_percent": 14, "absorption_of_a_small_sphere_in_water_um2_per_um3": {"400 to 700 nm": 9.5, "700 to 1350 nm": 2.9}, "mean_interband_ε2_from_800_to_2500_nm": 27}, "ground_state": {"method": "r²SCAN", "program": "dft", "energy_above_hull_meV_per_atom": 0, "magnetic_order": "none"}, "notes_on_the_results": {"notes": ["The mean ε₁ first rises through zero at 0.44 eV, but with an ε₂ of 23 that is too damped to count as a plasmon. The lowest zero that is sharp, or has little loss, is the plasmon at 17.28 eV.", "Up to 8 eV, the mean ε₂ of the transitions between bands has a local peak of 34 at 2.1 eV. It is already over 1 at 0.3 eV, the lowest energy that is looked at, so no onset is given. A clear window, in which it stays under 1 just above the plasmon, is looked for only where the plasmon lies under 5 eV.", "The absorption of a small sphere of it in water has no strong, clear peak between 0.5 and 5 eV, but rises to 56 μm² per μm³ by 5 eV. The sphere's plasmon needs ε₁ near −3.5 and a small ε₂."]}, "run_times": {"this_property": ["r²SCAN single point with independent-particle optics (28 atoms, 6×6×6 k-mesh, 173 empty bands, k·p interpolation between the k-points): 33 min on 4 vCPUs (AMD EPYC)."]}}